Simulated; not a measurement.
{"material": "amorphous In₆₅Ge₂₂Zn₁₃ oxide", "nominal_atomic_percent": {"Ge": 8.64, "In": 25.54, "O": 60.71, "Zn": 5.11}, "how_its_cells_were_made": "The learned potential PET-MAD-S 1.6 cooled 6 melts of about 102 atoms (starting temperature 3100 to 4000 K) at 69 to 89 K/ps, with its pressure corrected to DFT's, to 45% of their starting temperature, and then to 300 K in a few ps. VASP, in r²SCAN+rVV10 without spin, then relaxed each glass's atoms and volume at 0 K. Springs kept the hot anions from pairing. So fast a quench leaves more disorder than a real glass has, and the composition may really crystallise or unmix.", "cell": "Number 3 of 6. One cell's values scatter about the glass's.", "atoms_in_the_cell": {"Ge": 8, "In": 26, "O": 61, "Zn": 6}, "structure": {"method": "A learned potential's quench, last relaxed in r²SCAN+rVV10 by our DFT code.", "cubic_cell_side_angstrom": 10.807, "positions_angstrom": {"Ge": [[7.23, 8.15, 0.54], [5.86, 4.58, 8.38], [9.91, 3.98, 8.32], [9.32, 3.87, 5.18], [6.67, 1.33, 9.19], [5.57, 5.66, 2.2], [3.81, 7.2, 6.93], [9.07, 7.16, 5.12]], "In": [[0.47, 0.9, 7.92], [1.83, 6.69, 4.51], [8.89, 0.72, 1.32], [6.95, 2.93, 2.98], [3.6, 0.98, 4.48], [10.52, 6.43, 10.38], [2.67, 9.11, 9.77], [2.59, 3.6, 2.43], [7.56, 7.17, 8.24], [1.53, 3.45, 6.01], [10.08, 9.31, 10.28], [2.54, 4.5, 8.99], [2.18, 6.51, 1.33], [6.08, 6.92, 4.89], [2.16, 1.14, 0.35], [4.58, 4.09, 5.36], [5.44, 9.79, 7.26], [5.36, 0.43, 1.3], [0.68, 7.09, 7.37], [7.43, 9.89, 3.49], [7.85, 4.41, 0.17], [8.78, 10.12, 6.92], [0.41, 9.32, 2.63], [6.66, 1.74, 5.95], [3.54, 1.54, 8.0], [4.06, 8.8, 2.22]], "O": [[9.59, 5.27, 1.07], [2.6, 6.36, 8.03], [10.74, 2.9, 4.77], [2.24, 8.08, 2.94], [1.35, 5.32, 2.9], [8.95, 3.8, 6.89], [10.3, 5.67, 8.45], [7.15, 0.72, 10.74], [3.74, 6.02, 5.43], [2.87, 3.05, 4.4], [9.55, 10.61, 3.21], [6.18, 4.04, 1.38], [3.98, 8.55, 8.25], [8.72, 2.8, 1.59], [8.57, 9.28, 1.04], [6.14, 9.17, 1.64], [6.17, 3.01, 9.54], [7.81, 7.93, 4.06], [0.61, 3.06, 8.0], [3.44, 10.29, 0.64], [7.04, 0.88, 2.51], [5.98, 3.67, 6.87], [9.21, 5.4, 4.33], [2.07, 1.13, 6.46], [7.38, 5.22, 9.05], [1.12, 2.53, 1.49], [9.75, 8.04, 6.56], [4.7, 0.72, 6.34], [7.71, 6.49, 6.19], [2.04, 0.23, 9.15], [4.88, 8.29, 5.88], [8.1, 2.73, 4.68], [0.19, 10.72, 0.81], [1.56, 10.8, 3.9], [8.78, 7.57, 9.98], [7.63, 1.25, 7.75], [6.07, 4.97, 3.83], [0.3, 7.71, 1.17], [10.51, 0.06, 6.11], [9.74, 10.68, 8.79], [5.38, 6.28, 7.64], [5.14, 0.45, 8.94], [4.59, 4.95, 9.65], [3.07, 2.62, 9.8], [6.25, 8.02, 9.91], [3.3, 3.57, 7.17], [5.39, 2.38, 4.37], [3.51, 7.66, 0.27], [2.08, 8.18, 6.13], [1.42, 5.17, 10.63], [3.98, 2.1, 1.51], [4.63, 10.49, 3.29], [0.79, 8.19, 9.26], [6.94, 6.44, 1.21], [4.99, 7.13, 3.05], [7.31, 10.59, 5.43], [10.52, 7.58, 4.0], [3.89, 5.12, 1.67], [0.81, 5.45, 5.92], [9.4, 3.35, 9.85], [7.27, 9.13, 7.8]], "Zn": [[10.47, 3.52, 0.9], [10.24, 6.09, 2.68], [4.72, 6.93, 9.73], [10.61, 1.0, 4.33], [4.64, 3.37, 0.14], [1.5, 9.98, 5.69]]}}, "density": {"method": "The volume that VASP's r²SCAN+rVV10 gave after the learned potential's quench.", "known_error": "It was 4% from the measured density (root mean square) in 45 oxide glasses and dense films.", "g_per_cm3": 6.49}, "thermal_conductivity": {"method": "Calculated by the harmonic theory of Allen and Feldman, in r²SCAN+rVV10 without spin, by our plane-wave PAW DFT code. That relaxed the cell's atoms again at its volume, to 0.003 eV/Å, and found its force constants by perturbation theory, at 500 eV and Γ. They were interpolated to 4×4×4 wavevectors, with the long-ranged forces of the Born charges. A mode's diffusivity sums its couplings to the others by the heat flux, and we gave that sum's delta function a Gaussian's standard deviation of 1 meV, which is four spacings of the lower half of the modes. The modes have Bose–Einstein statistics, and the structure is frozen at every temperature. Anharmonicity, the long free paths of sound waves, any electrons' heat and a film's interfaces are left out.", "known_error": "It usually reads low, and it failed its check on films. For about 55 bulk oxide glasses at room temperature, it gave a median 0.8 of the measured value, and 0.65 to 1.1 for eight in ten. About a quarter of those were measured as diffusivities, which we multiplied by our own heat capacities. For 19 oxide and nitride films the median was 0.8 too, but that range was 0.5 to 1.6, and it predicted the changes between one laboratory's films no better than assuming none. In–Zn and In–Ga–Zn oxides read 0.45 to 0.75, and no oxide of Hf or Zr could be checked. Other temperatures are nearly unchecked, and the cold values can be much lower still, as Si₃N₄'s was at 100 K.", "at_300_k_w_per_m_k": 0.802, "along_x_y_and_z_at_300_k_w_per_m_k": [0.767, 0.839, 0.798], "by_temperature_w_per_m_k": {"100 K": 0.444, "150 K": 0.588, "200 K": 0.688, "250 K": 0.755, "300 K": 0.802, "400 K": 0.857, "500 K": 0.887, "600 K": 0.905}}, "dielectric_response": {"method": "Perturbation theory in r²SCAN+rVV10 by our DFT code, on a shifted 2×2×2 mesh, with the ions' part from the harmonic modes at Γ. One soft mode can dominate that part in a cell.", "known_error": "These weren't themselves checked against measurements. In 356 oxide cells both constants were a median 2% above those of a method in VASP, whose static constant erred by about 25% against measured oxides. That one was 1.6 to 1.8 times too high for five of nine films with much La or Zr, and only 0.4 to 0.6 of the four highest measured constants, those of Nb₂O₅, SrTa₂O₆, LaLuO₃ and a bismuth borate.", "electronic_dielectric_constant": 4.27, "static_dielectric_constant": 15.7, "mean_born_charges_e": {"Ge": 3.66, "In": 3.3, "O": -2.1, "Zn": 2.17}}, "run_times": ["r²SCAN+rVV10 relaxation, perturbation theory with a field and Allen–Feldman sums in our DFT code (101 atoms): 506 s on 16 vCPUs (AMD EPYC)."]}